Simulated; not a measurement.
{"formula": "Sr3Au3Zn8", "space_group": "C2/m", "property": "relaxed structure and formation energy", "method": {"name": "r²SCAN", "program": "dft", "known_error": "On alloys and other crystals with few anions or none in our tests, it missed measured formation enthalpies by 0.05 eV per atom and volumes by 1.5% on average. Its competing phases and elements may have used any of our builds. Put on one zero, their energies agreed within 0.13 meV per atom in nine of ten, but about one magnetic run in fifty ended in another state."}, "notes": ["A learned potential took the relaxation's first steps, and DFT finished it. No distortion of lower symmetry was looked for, except any that an order of spins or orbitals brings, so the crystal may be unstable against one.", "The values with spin–orbit coupling rest on a further run, with no atom moved. All the others leave it out.", "The hull is built from a list of measured and predicted phases of these elements, in the same method. Most of those were relaxed by a learned potential and then loosely by DFT, which in a few left the potential's cell as it was.", "In our tests the cohesive energies of 22 transition metals missed by 0.4 eV per atom on average, and a compound carries its elements' errors in proportion.", "The states at the Fermi level are averaged over about 0.1 eV.", "A label such as Sr1 counts that element's sites, in the structure's order.", "The formation energy is relative to fcc Sr (ferromagnetic in r²SCAN, unlike the real metal; the moments lower that metal by about 8 meV per Sr atom), fcc Au and hcp Zn.", "Our list of phases has no other structure of this formula, so none was compared."], "values": {"formation_energy_eV_per_atom": -0.409, "energy_above_hull_meV_per_atom": 49, "cohesive_energy_eV_per_atom": 2.37, "band_gap_eV": 0.0, "states_at_fermi_level_per_eV_per_atom": 0.41, "unenhanced_sommerfeld_coefficient_mJ_per_K2_per_mol_of_atoms": 0.97, "density_g_per_cm3": 8.1, "volume_Å3_per_atom": 20.15, "magnetic_order": "none", "formation_energy_with_spin_orbit_eV_per_atom": -0.417, "band_gap_with_spin_orbit_eV": 0.0, "states_at_fermi_level_with_spin_orbit_per_eV_per_atom": 0.4, "dimensions_of_bonding": 3, "is_polar": false, "nearest_neighbours_Å": {"Zn–Zn": 2.61, "Au–Zn": 2.65, "Sr–Zn": 3.14}, "neighbours": {"Sr1": "12 Zn at 3.21 to 3.64 Å and 4 Au at 3.31 Å", "Sr2": "11 Zn at 3.14 to 3.56 Å and 5 Au (2 at 3.19, 1 at 3.44 and 2 at 3.51 Å)", "Au1": "8 Zn (2 at 2.66, 2 at 2.67 and 4 at 2.88 Å) and 4 Sr at 3.51 Å", "Au2": "5 Zn at 2.65 to 2.99 Å and 5 Sr (2 at 3.19, 2 at 3.31 and 1 at 3.44 Å)", "Zn1": "5 Zn (2 at 2.61, 2 at 2.79 and 1 at 2.80 Å), 1 Au at 2.66 Å and 4 Sr (2 at 3.18, 1 at 3.22 and 1 at 3.56 Å) [1 more Zn at 3.47 Å]", "Zn2": "4 Au (2 at 2.65, 1 at 2.67 and 1 at 2.99 Å), 2 Zn at 2.87 Å and 4 Sr (2 at 3.14, 1 at 3.21 and 1 at 3.49 Å) [1 more Zn at 3.47 Å]", "Zn3": "4 Zn (3 at 2.61 and 1 at 2.80 Å), 1 Au at 2.75 Å and 5 Sr (2 at 3.20, 1 at 3.36 and 2 at 3.47 Å)", "Zn4": "5 Zn (1 at 2.61, 2 at 2.79 and 2 at 2.87 Å), 3 Au (1 at 2.67 and 2 at 2.88 Å) and 4 Sr (1 at 3.25, 1 at 3.31 and 2 at 3.64 Å)"}, "shortest_distances_of_other_pairs_Å": {"Au–Au": 3.99}, "lowest_mixture_of_other_formulas": [{"formula": "Sr4Zn51", "space_group": "R-3", "share_of_atoms": 0.385, "formation_energy_eV_per_atom": -0.219, "structure_is_from": "the Materials Project"}, {"formula": "Sr3Au4Zn4", "space_group": "Immm", "share_of_atoms": 0.308, "formation_energy_eV_per_atom": -0.598, "structure_is_from": "OQMD"}, {"formula": "SrAuZn", "space_group": "P-6m2", "share_of_atoms": 0.307, "formation_energy_eV_per_atom": -0.617, "structure_is_from": "Alexandria"}], "energy_above_that_mixture_meV_per_atom": 49}, "structure": {"cell": {"a": 16.424, "b": 4.446, "c": 9.443, "beta": 125.09}, "sites": [["Sr", "2a", 0, 0, 0], ["Sr", "4i", 0.2978, 0, 0.2935], ["Au", "2c", 0, 0, 0.5], ["Au", "4i", 0.3448, 0, 0.9827], ["Zn", "4i", 0.1294, 0, 0.4159], ["Zn", "4i", 0.1291, 0, 0.8434], ["Zn", "4i", 0.3334, 0, 0.6808], ["Zn", "4i", 0.4949, 0, 0.6894]], "relaxed_in": "r²SCAN", "before_relaxation": {"source": "a calculated one from the Alexandria database", "space_group": "C2/m", "cell": {"a": 16.576, "b": 4.501, "c": 9.643, "beta": 125.5}, "sites": [["Sr", "2a", 0, 0, 0], ["Sr", "4i", 0.2996, 0, 0.2964], ["Au", "2c", 0, 0, 0.5], ["Au", "4i", 0.343, 0, 0.9794], ["Zn", "4i", 0.1299, 0, 0.4144], ["Zn", "4i", 0.1314, 0, 0.8473], ["Zn", "4i", 0.3326, 0, 0.6817], ["Zn", "4i", 0.4959, 0, 0.6926]]}}, "notes_on_the_results": {"notes": ["No lower state came from starting with parallel spins."]}, "run_times": {"relaxation_and_ground_state": ["The learned potential PET-MAD, first guess at the structure, which DFT may not use (14 atoms): 11 s on 4 vCPUs (AMD EPYC).", "r²SCAN single point, 2 runs (14 atoms): 19 s (135 k-points, light settings) and 21 s (40 k-points, spin-polarised) on 4 vCPUs (AMD EPYC).", "r²SCAN single point, 3 runs (14 atoms): from 10 s (135 k-points, spin-polarised, light settings) to 17 s (324 k-points) on 16 vCPUs (AMD EPYC), summing to 40 s.", "r²SCAN relaxation, 2 runs (14 atoms): 19 s (135 k-points, 7 steps) and 23 s (324 k-points, 4 steps) on 16 vCPUs (AMD EPYC).", "r²SCAN single point with band energies (14 atoms, 189 k-points, bands at 214 k-points): 27 s on 16 vCPUs (AMD EPYC).", "r²SCAN single point with density of states (14 atoms, 81 k-points, 648-point k-mesh for the density of states): 15 s on 16 vCPUs (AMD EPYC).", "r²SCAN+SOC single point with density of states (14 atoms, 81 k-points, 648-point k-mesh for the density of states): 66 s on 16 vCPUs (AMD EPYC).", "Together these used 54 vCPU-minutes."]}}